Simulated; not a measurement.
{"formula": "Bi2S6O21", "space_group": "P-1", "property": "point defect", "of": {"defect": "Bi vacancy", "site": ["Bi", "2i", 0.3416, 0.4136, 0.7239]}, "method": {"name": "r²SCAN+rVV10 supercell at one k-point, searched from several starting structures in PBEsol, corrected for its size, and set against HSE06's band edges", "program": "VASP 6.6.1, with our DFT code for the band edges and the permittivity, and pydefect 0.10.1 for the correction"}, "notes": ["Charges from +3 to −3 were calculated, in a supercell of 116 atoms whose images lie 11.7 Å apart. There, at one mean-value k-point, away from Γ, VASP relaxed 77 defect structures with PBEsol, and then, with r²SCAN+rVV10, the best at each charge that the defect held. A relaxation stops, often at its first step in the second functional, once it is predicted to gain under 4 meV more in the first or 8 meV in the second, and that gain is counted. One that runs out of steps may have up to 50 meV left. The size correction (after Kumagai and Oba) uses a static permittivity of 10.0 to 16.1 by axis. Of two sites it is on the one that is lowest at a charge of −3, by 0.03 eV in PBEsol. Its other charges were started only there, and on another site its levels may differ.", "Only the nearest neighbours are listed, so longer bonds may be left out.", "The remaining notes are on the crystal's structure and ground state.", "A crystal with this formula and space group has been made, but this one began from another, predicted structure, and needn't have the same arrangement of atoms.", "Without spin–orbit coupling, a wide gap in r²SCAN+rVV10 of an oxide of Bi is typically within about 10% of the measured edge of absorption.", "With spin–orbit coupling a gap in r²SCAN+rVV10 is usually too narrow, so it needn't be nearer the real one than the gap without."], "caution": "Some of these results are doubtful; see the notes after them.", "values": {"stable_charges": null, "transition_levels": null, "formation_energy_with_fermi_level_at_valence_band_top_eV": null, "formation_energy_with_fermi_level_in_mid_gap_eV": null}, "structure": {"cell": {"a": 6.54, "b": 10.185, "c": 11.474, "alpha": 91.13, "beta": 97.35, "gamma": 94.39}, "sites": [["Bi", "2i", 0.0906, 0.0944, 0.2668], ["Bi", "2i", 0.3416, 0.4136, 0.7239], ["S", "2i", 0.0838, 0.8098, 0.4493], ["S", "2i", 0.1296, 0.446, 0.2349], ["S", "2i", 0.1658, 0.1698, 0.9296], ["S", "2i", 0.2218, 0.6736, 0.9089], ["S", "2i", 0.4247, 0.0672, 0.7746], ["S", "2i", 0.4673, 0.702, 0.5419], ["O", "2i", 0.0169, 0.5118, 0.6894], ["O", "2i", -0.0118, 0.0975, 0.8615], ["O", "2i", 0.0052, 0.4216, 0.1068], ["O", "2i", 0.029, 0.7978, 0.5672], ["O", "2i", 0.0706, 0.2474, 0.6423], ["O", "2i", 0.166, 0.9414, 0.4234], ["O", "2i", 0.1878, 0.7776, 0.8245], ["O", "2i", 0.1698, 0.165, 0.0545], ["O", "2i", 0.2127, 0.3225, 0.2698], ["O", "2i", 0.2107, 0.302, 0.8885], ["O", "2i", 0.2477, 0.7121, 0.0296], ["O", "2i", 0.2681, 0.7153, 0.4406], ["O", "2i", 0.2396, 0.0076, 0.7032], ["O", "2i", 0.2905, 0.5474, 0.2191], ["O", "2i", 0.3686, 0.5831, 0.8756], ["O", "2i", 0.381, 0.6272, 0.6325], ["O", "2i", 0.4115, 0.0191, 0.2044], ["O", "2i", 0.364, 0.0869, 0.9072], ["O", "2i", 0.4058, 0.3741, 0.5253], ["O", "2i", 0.4472, 0.1668, 0.4233], ["O", "2i", 0.5107, 0.803, 0.2637]], "relaxed_in": "r²SCAN+rVV10", "starting_structure": "a calculated one from the Alexandria database"}, "ground_state": {"method": "r²SCAN+rVV10", "program": "our DFT code", "energy_above_hull_meV_per_atom": 0, "magnetic_order": "none"}, "notes_on_the_results": {"notes": ["The band edges are HSE06's, by our DFT code, 6.0 eV apart. Aligned by the mean electrostatic potential, HSE06's valence-band top lies 0.75 eV below r²SCAN+rVV10's, and its conduction-band bottom 0.34 eV above r²SCAN+rVV10's, whose gap is 4.92 eV with the supercell's settings. These values leave out spin–orbit coupling, which narrows the ground state's gap by 1.12 eV. Unless it is said below, a deep level stays put while those edges move, so its depth changes by that edge's shift.", "The defect's levels aren't settled, since at a charge of +2 a run didn't finish or didn't settle.", "The study goes on without counting those runs of the defect, so none of the numbers below is settled. As the Fermi level rises through the gap, the defect's charge goes from +1 to −2, then −3. (+1/−2) isn't settled: at a charge of 0, its hole might trap itself in so polar a crystal, and no distortion that would trap it was calculated. The charge of +1 may not be stable at all, since the state at a charge of 0 may lie lower. (−2/−3) lies 3.07 eV above the valence-band top and 2.95 eV below the conduction-band bottom: its hole traps itself on a pair of O that were 2.43 Å apart. That comes from the closed shell's own orbital, counted from the band edge, which avoids the self-interaction that spreads such a carrier. This level moves with that edge, so HSE06's shift is no part of its depth.", "At a charge of −3, its 8 nearest O (at first 2.40 to 2.47 Å away) move by up to 0.4 Å outwards. At a charge of +1, one O atom nearby moves 1.7 Å, and then has 2 O at 1.42 to 1.48 Å, while 3 other O atoms move 0.9 to 1.5 Å. At a charge of −2 the defect has the trapped hole. It is shared by two O, which close from 2.43 to 2.23 Å and hold 54% and 39% of its orbital.", "Formation energy, not settled: 0.71 eV with the Fermi level in mid-gap (4.80 eV at the valence-band top and −8.26 eV at the conduction-band bottom), under the conditions of growth that favour the defect most, with a chemical potential, counted from the element at 0 K, of −4.83 eV for Bi, in equilibrium with O₂ gas at 1000 K and 1 bar and solid SO₃ from the Materials Project. Under the conditions that favour it least, it costs 1.99 eV more. Where the energy is below zero, the defect would form until it had moved the Fermi level.", "At a charge of −2 the defect can capture an electron from the conduction-band bottom, which frees 2.95 eV. Its luminescence isn't settled, since its levels aren't, so these numbers are only for information. The atoms then move, by 4.6 amu^½ Å in mass-weighted distance, and give 1.54 eV to phonons, so the emission peaks at 1.41 eV. Of that relaxation, 0.29 eV is the correction for the cell's size, mostly for the ions' polarisation beyond it. The motion and its forces are only those within the cell. By the forces that set off that motion, the phonons' mean energy is 84 meV, and so the Huang–Rhys factor is 18. That makes the band 0.85 eV wide at half its height in the cold, and 0.88 eV at 300 K. The two states' parabolas cross 0.32 eV up, which is the classical barrier to capture without light. Any error in HSE06's gap passes into these energies.", "At a charge of +2, +1 and −1 at least one starting structure didn't settle, or rearranged the whole cell, and is left out. At a charge of −1 or above, the vacancy's holes can bond the anions around it in many ways. So further starting structures brought those anions together, or moved one towards the empty site. The most promising new structures, if any, were also relaxed in r²SCAN+rVV10, and count where it finds them clearly lower. A still lower one isn't ruled out.", "These further numbers aren't settled. A state at a charge of 0 isn't counted, since this method can't put a further, loosely held hole on the same footing as the trapped first one. If it is counted, then by r²SCAN+rVV10's own states, at +3, +2, +1, 0, −1, −2 and −3, without the trapped one, the metastable (0/−1) lies 0.42 eV above the valence-band top, and (+1/−1) lies 0.67 eV above the valence-band top. A carrier in a wide orbital is counted from its band edge there, and moves with it from r²SCAN to HSE06. The energy of so spread a hole depends on the cell. At its one k-point, the perfect crystal's highest filled level lies 0.02 eV below the valence-band top.", "The remaining notes are on the crystal's structure and ground state.", "The crystal's relaxation moved far from the starting structure.", "The crystal's strongest bonds, judged by their lengths, formed layers before its relaxation, and now form a three-dimensional network.", "The ground state's band edges weren't searched for again with spin–orbit coupling, so its gap with that may be too wide."], "on_the_method": {"known_error": "This sort of defect wasn't checked systematically, but donors' levels deeper than 0.1 eV were 0.4 eV from measured ones on average, and anion vacancies' 0.6 eV; formation energies were 0.5 eV off for Schottky and Frenkel pairs, nearly all in halides, and a like calculation of neutral oxygen vacancies was 0.8 eV off."}}, "run_times": {"this_property": ["Our DFT code, r²SCAN single point, 2 runs (58 atoms): 14 s (16 k-points) and 39 s (60 k-points) on 16 vCPUs (AMD EPYC).", "Our DFT code, r²SCAN single point with band energies, 2 runs (58 atoms, 16 k-points): 20 s (bands at 14 k-points) and 51 s (bands at 63 k-points) on 16 vCPUs (AMD EPYC).", "Our DFT code, HSE06 single point with band energies (58 atoms, 8 k-points, bands at 1 k-point): 5.6 min on 32 vCPUs (AMD EPYC).", "Our DFT code, r²SCAN single point with band energies (58 atoms, 32 k-points, bands at 4 k-points): 27 s on 16 vCPUs (AMD EPYC).", "Our DFT code, r²SCAN DFPT Γ-point phonons, permittivity and Born charges with their ground state (58 atoms, 16 k-points, further k-points of its own for the field's response): 5.2 min on 16 vCPUs (AMD EPYC).", "pydefect, finite-size charge corrections, 82 runs: 1 to 6 s each on 4 vCPUs, summing to 3.7 min.", "Its runs, timed or not, include those on the perfect crystal, and any on an element, but not those behind its hull of competing phases."]}}